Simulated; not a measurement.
{"formula": "Cu2Ga2Te3Se", "space_group": "C2", "property": "Raman spectrum", "method": {"name": "harmonic modes at Γ, from force constants by displacements in r²SCAN+rVV10, and Born charges and Raman tensors by perturbation theory in r²SCAN, with Placzek's formula for a powder's areas at 532 nm and 300 K, off resonance", "program": "The DFT code, with our own scripts for the modes, their symmetries and their areas", "known_error": "In our tests on 40 insulators, half of 110 measured Raman lines were met within 1.4%, and nine in ten within 7%."}, "notes": ["Strongest means of largest area. Widths aren't calculated, and a narrow line may stand taller.", "Only a few kinds of bond are examined in naming a mode's motion, so it may also stretch others.", "Copper's filled 3d levels lie too high in r²SCAN, which often makes the gap far too narrow, so the electrons' response may be several times too large.", "Stability away from Γ wasn't calculated.", "The values leave out spin–orbit coupling.", "The remaining notes are on the crystal's structure and ground state.", "r²SCAN+rVV10 puts Cu's and Ag's filled d levels too high, so such a compound's gap is typically 0.6 to 1.1 eV too narrow, and can close.", "With spin–orbit coupling a gap in r²SCAN+rVV10 is usually too narrow, so it needn't be nearer the real one than the gap without."], "caution": "Some of these results are doubtful; see the notes after them.", "values": {"lines_allowed_by_symmetry": 21, "strongest_line_cm-1": null, "strongest_line_percent_of_area": null, "strongest_line_efficiency_1e-9_per_cm_per_sr": null, "total_efficiency_1e-9_per_cm_per_sr": null, "lines": [{"frequency_cm-1": 59, "symmetry": "A", "area_percent_of_strongest": null, "kinetic_energy_and_motion": "Te 44%, Cu 35%"}, {"frequency_cm-1": 60, "symmetry": "B", "area_percent_of_strongest": null, "kinetic_energy_and_motion": "Te 43%, Cu 36%"}, {"frequency_cm-1": 78, "symmetry": "B", "area_percent_of_strongest": null, "kinetic_energy_and_motion": "Te 37%, Cu 31%, Ga 25%"}, {"frequency_cm-1": 79, "symmetry": "A", "area_percent_of_strongest": null, "kinetic_energy_and_motion": "Te 58%, Ga 27%, Cu 15%"}, {"frequency_cm-1": 82, "symmetry": "B", "area_percent_of_strongest": null, "kinetic_energy_and_motion": "Ga 34%, Te 33%, Se 18%"}, {"frequency_cm-1": 85, "symmetry": "A", "area_percent_of_strongest": null, "kinetic_energy_and_motion": "Te 38%, Cu 33%, Ga 20%"}, {"frequency_cm-1": 146, "symmetry": "A", "area_percent_of_strongest": null, "kinetic_energy_and_motion": "Te 62%, Cu 28%"}, {"frequency_cm-1": 148, "symmetry": "B", "area_percent_of_strongest": null, "kinetic_energy_and_motion": "Te 70%, Se 20%"}, {"frequency_cm-1": 150, "symmetry": "A", "area_percent_of_strongest": null, "kinetic_energy_and_motion": "Cu 54%, Te 21%"}, {"frequency_cm-1": 152, "symmetry": "B", "area_percent_of_strongest": null, "kinetic_energy_and_motion": "Cu 76%"}, {"frequency_cm-1": 160, "symmetry": "B", "area_percent_of_strongest": null, "kinetic_energy_and_motion": "Te 75%"}, {"frequency_cm-1": 169, "symmetry": "A", "area_percent_of_strongest": null, "kinetic_energy_and_motion": "Cu 60%, Ga 17%"}, {"frequency_cm-1": 173, "symmetry": "B", "area_percent_of_strongest": null, "kinetic_energy_and_motion": "Cu 52%, Te 44%"}, {"frequency_cm-1": 176, "symmetry": "A", "area_percent_of_strongest": null, "kinetic_energy_and_motion": "Cu 55%, Te 44%"}, {"frequency_cm-1": 194, "symmetry": "B", "area_percent_of_strongest": null, "kinetic_energy_and_motion": "Se 50%, Cu 36%; stretches Cu–Se"}, {"frequency_cm-1": 200, "symmetry": "B", "area_percent_of_strongest": null, "kinetic_energy_and_motion": "Ga 50%, Te 40%"}, {"frequency_cm-1": 206, "symmetry": "A", "area_percent_of_strongest": null, "kinetic_energy_and_motion": "Ga 64%, Te 35%"}, {"frequency_cm-1": 210, "symmetry": "A", "area_percent_of_strongest": null, "kinetic_energy_and_motion": "Ga 70%, Te 29%"}, {"frequency_cm-1": 214, "symmetry": "B", "area_percent_of_strongest": null, "kinetic_energy_and_motion": "Ga 68%, Te 27%"}, {"frequency_cm-1": 222, "symmetry": "B", "area_percent_of_strongest": null, "kinetic_energy_and_motion": "Ga 49%, Se 44%; stretches Ga–Se"}, {"frequency_cm-1": 227, "symmetry": "A", "area_percent_of_strongest": null, "kinetic_energy_and_motion": "Ga 58%, Se 35%; stretches Ga–Se"}], "optical_modes_by_where_symmetry_allows_them": {"Raman and infrared": "10A + 11B"}, "mean_electronic_permittivity": 11.16}, "structure": {"cell": {"a": 13.085, "b": 5.904, "c": 5.892, "beta": 116.36}, "sites": [["Cu", "4c", 0.1189, 0, 0.8558], ["Ga", "4c", 0.1216, 0.4752, 0.3824], ["Te", "2a", 0, 0.7449, 0], ["Te", "4c", 0.2497, 0.736, 0.7633], ["Se", "2b", 0, 0.2322, 0.5]], "relaxed_in": "r²SCAN+rVV10", "starting_structure": "a calculated one from the Open Quantum Materials Database"}, "ground_state": {"method": "r²SCAN+rVV10", "program": "dft", "energy_above_hull_meV_per_atom": 12, "magnetic_order": "none"}, "notes_on_the_results": {"notes": ["In r²SCAN+rVV10 the least direct gap is only 0.69 eV, under our limit of 0.7 eV, below which a response of third order depends strongly on the gap, and may not be converged. So the lines' areas are unsettled, and nothing that rests on them counts as a value.", "By the unsettled areas, the line of largest area, at 146 cm⁻¹ and of symmetry A, has an efficiency of 14721 × 10⁻⁹ per cm and steradian, and 41% of the area of all the transverse lines. Together, they have 36034 × 10⁻⁹ per cm and steradian.", "In the vibration at 146 cm⁻¹, with the largest move of an atom taken as 0.1 Å, the first-order changes of length include +0.04 Å for Cu–Se (2.41 Å long), +0.04 Å for Ga–Se (2.46 Å long), −0.13 to −0.04 Å for Cu–Te (2.55 to 2.57 Å long) and +0.05 Å for Ga–Te (2.62 to 2.64 Å long).", "For the three strongest lines by the unsettled areas, the sites with at least 15% of the kinetic energy are: Te1 (32%), Te2 (30%) and Cu (28%) in the A line at 146 cm⁻¹; Cu (54%) and Te2 (21%) in the A line at 150 cm⁻¹; Cu (60%) and Ga (17%) in the A line at 169 cm⁻¹. An element's sites are numbered in the structure's order.", "With a least direct gap of only 0.69 eV in r²SCAN+rVV10, the Raman strengths are rough, and in our test a gap of 1.2 eV gave ZnO the wrong strongest line. They grow fast as a gap narrows, so any error in the gap shows in them, and a laser of 2.33 eV that is near the real gap, or above it, gives other strengths, by resonance.", "Polar modes are given at their transverse frequencies, with only the Raman area that is scattered within about 15 cm⁻¹ of those. Their longitudinal and oblique waves scatter at other frequencies, up to 238 cm⁻¹, and are left out of the lines, the total and the shares."]}, "run_times": {"this_property": ["r²SCAN+rVV10 finite-difference Γ-point phonons with their ground state (8 atoms, 200 k-points): 3.4 min on 16 vCPUs (AMD EPYC).", "r²SCAN DFPT permittivity and Born charges with their ground state (8 atoms, 200 k-points, further k-points of its own for the field's response): 2.8 min on 16 vCPUs (AMD EPYC).", "r²SCAN DFPT Raman tensors and χ⁽²⁾ with their ground state (8 atoms, 4×4×4 k-mesh, 9×9×9 k-mesh for the density and further k-points of its own for the field's response): 58 min on 16 vCPUs (AMD EPYC).", "Together these used 17 vCPU-hours."]}}